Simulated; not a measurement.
{"formula": "Gd5Ru2O12", "space_group": "C2/m", "property": "pair of antisites", "of": {"defect": "Gd and Ru on each other's sites", "charge": 0}, "method": {"name": "r²SCAN supercell, relaxed in a fixed cell", "program": "dft", "known_error": "It wasn't checked against measurement; in seven tests a larger cell changed it by up to 0.34 eV, and may change it by more where the two atoms aren't neighbours or leave their sites."}, "notes": ["Two nearby atoms of unlike elements, from among Gd and Ru, were exchanged in an antiferromagnetic supercell of 114 atoms that repeats every 11.4 Å, and all atoms were relaxed in the fixed cell.", "Only the neutral defect was calculated, though in a crystal with a gap a charged one may cost less.", "An element's sites are numbered in the order in which the structure lists them.", "The remaining notes are on the crystal's structure and ground state.", "r²SCAN can choose the wrong magnetic order, or give one to a crystal that really has none."], "caution": "The crystal's structure or ground state is in some doubt; see the notes after the results.", "values": {"energy_to_exchange_two_nearby_atoms_eV": 3.28}, "structure": {"cell": {"a": 12.471, "b": 5.847, "c": 7.428, "beta": 107.47}, "sites": [["Gd", "2a", 0, 0, 0], ["Gd", "4i", 0.304, 0, 0.1412], ["Gd", "4i", 0.3097, 0, 0.6697], ["Ru", "4h", 0, 0.2356, 0.5], ["O", "4i", 0.0003, 0, 0.6901], ["O", "4i", 0.4996, 0, 0.3228], ["O", "8j", 0.1538, 0.2507, 0.0756], ["O", "8j", 0.162, 0.2564, 0.5811]], "relaxed_in": "r²SCAN", "starting_structure": "a calculated one from the Open Quantum Materials Database"}, "ground_state": {"method": "r²SCAN", "program": "dft", "energy_above_hull_meV_per_atom": 0, "magnetic_order": "antiferromagnetic"}, "notes_on_the_results": {"notes": ["The cheapest pair is Gd1–Ru (3.96 Å), whose exchange takes 3.28 eV.", "The mean distance to the atoms that were nearest to each site goes from 2.33 to 2.03 Å with Ru on Gd1's site (6 O, which end at 1.92 to 2.14 Å) and from 1.98 to 2.26 Å with Gd on Ru's site (6 O). The distances that shorten by 0.4 Å or more, to under 3.6 Å, are 4 O–O from 3.29 to 2.82 Å and 2 O–O from 3.66 to 3.03 Å.", "The exchanged atoms' moments: Ru +1.6 μB, against −1.3 on its own site; Gd +6.8 μB, against +6.9 on its own site. Each is counted in a sphere whose size follows the atom's shortest bond, so part of a change can come from that. It has a net moment of 6.00 μB. The crystal's gap in r²SCAN is 1.20 eV, and the swap leaves 1.0 electrons in it, about 0.3 eV above the valence band. Its empty levels lie down to about 0.1 eV under the conduction band, and further filled levels lie up to about 0.2 eV above the valence band.", "A learned potential (PET-OMat) gave DFT its first guesses, and found no other low minimum by pushing the atoms around this pair, leaving aside any in which it goes back. Also relaxed: Gd2–Ru (3.40 Å) from a pushed guess, 0.55 eV higher; Gd3–Ru (3.38 Å) from a pushed guess, 1.03 eV higher; Gd2–Ru (3.40 Å) from its first guess, 1.19 eV higher; another Gd2–Ru (3.40 Å), 1.20 eV higher; Gd3–Ru (3.38 Å) from its first guess, 1.35 eV higher; Gd3–Ru (3.37 Å), 1.47 eV higher.", "The remaining notes are on the crystal's structure and ground state.", "Without a U, the gap in r²SCAN of a compound with moments on an open d shell can be several times too narrow.", "The ground state leaves out spin–orbit coupling, which is strong on Ru, and can change or remove the moments, and with them the order and any gap."]}, "run_times": {"this_property": ["The learned potential PET-OMat, relaxations of a supercell with an antisite pair (114 atoms, 5 defect positions): 72 s on 16 vCPUs (AMD EPYC).", "r²SCAN relaxation in a fixed cell, 13 runs (114 atoms, 4 k-points, spin-polarised): from 9.4 min (3 steps) to 47 min (12 steps) on 16 vCPUs, summing to 5.9 h.", "r²SCAN single point, 20 runs (spin-polarised): from 18 s (38 atoms, 12 k-points) to 28 min (114 atoms, 12 k-points) on 16 vCPUs, summing to 2.9 h.", "Together these used 142 vCPU-hours.", "Its runs, timed or not, include those on the perfect crystal."]}}